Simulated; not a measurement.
{"formula": "ZnMnP2O7", "space_group": "P-1", "property": "electric field gradients and quadrupole couplings", "method": {"name": "r²SCAN+U (U = 1.7 eV on Mn)", "program": "dft", "known_error": "In our tests on 74 crystals, none a known magnet or with a U, 83 quadrupole couplings lay typically 10% from the measured ones, but small ones can be far off, and in four salts with nearly degenerate d orbitals Fe's Mössbauer splittings were mostly 1.6 to 3 times too large."}, "notes": ["The gradients are for atoms at rest. Vzz is the tensor's principal value of largest size. A coupling is the size of eQVzz/h, for the isotope's tabulated quadrupole moment Q (Stone, IAEA, INDC(NDS)-0833, 2021). A site's number counts its element's sites in the structure's order.", "The gradients are those of the magnetic state, whose order, uneven filling of the orbitals or slight distortion can give a site a gradient or an asymmetry that the structure's symmetry forbids. Where it makes a site's atoms differ, the largest is given. An NQR line leaves out the hyperfine field of that order, which would split it.", "The remaining notes are on the crystal's structure and ground state.", "In our tests on oxides of divalent Mn or Ni, the gap in r²SCAN with a U was mostly too narrow, by up to 1.8 eV.", "r²SCAN+U can choose the wrong magnetic order, or give one to a crystal that really has none."], "caution": "Some of these results are doubtful; see the notes after them.", "structure": {"cell": {"a": 6.242, "b": 6.696, "c": 7.006, "alpha": 77.03, "beta": 63.78, "gamma": 79.82}, "sites": [["Zn", "2i", 0.1932, 0.1684, 0.3812], ["Mn", "2i", 0.3991, 0.3068, 0.7152], ["P", "2i", 0.1424, 0.6323, 0.1952], ["P", "2i", 0.2645, 0.823, 0.7425], ["O", "2i", 0.0897, 0.7547, 0.9886], ["O", "2i", 0.095, 0.931, 0.6392], ["O", "2i", 0.1103, 0.3431, 0.6235], ["O", "2i", 0.2217, 0.4118, 0.1556], ["O", "2i", 0.3176, 0.7469, 0.2109], ["O", "2i", 0.4012, 0.6335, 0.6451], ["O", "2i", 0.4414, 0.9636, 0.7292]], "relaxed_in": "r²SCAN+U (U = 1.7 eV on Mn)", "starting_structure": "a calculated one from the Materials Project"}, "values": {"sites": {"Zn": {"Vzz_1e21_V_per_m2": -6.39, "asymmetry": 0.29, "isotope": "67Zn", "quadrupole_coupling_size_MHz": 18.8, "highest_NQR_line_MHz": 5.56}, "Mn": {"Vzz_1e21_V_per_m2": 8.34, "asymmetry": 0.86, "Vzz_axis": "at 86° to its shortest bond (to O)", "isotope": "55Mn", "quadrupole_coupling_size_MHz": 66.6, "highest_NQR_line_MHz": 18.0}, "P1": {"Vzz_1e21_V_per_m2": 6.66, "asymmetry": 0.3}, "P2": {"Vzz_1e21_V_per_m2": 4.22, "asymmetry": 0.09}, "O1": {"Vzz_1e21_V_per_m2": 12.8, "asymmetry": 0.55, "isotope": "17O", "quadrupole_coupling_size_MHz": 7.93, "highest_NQR_line_MHz": 2.26}, "O2": {"Vzz_1e21_V_per_m2": 9.28, "asymmetry": 0.71, "isotope": "17O", "quadrupole_coupling_size_MHz": 5.75, "highest_NQR_line_MHz": 1.59}, "O3": {"Vzz_1e21_V_per_m2": 8.83, "asymmetry": 0.7, "isotope": "17O", "quadrupole_coupling_size_MHz": 5.47, "highest_NQR_line_MHz": 1.52}, "O4": {"Vzz_1e21_V_per_m2": 9.54, "asymmetry": 0.55, "isotope": "17O", "quadrupole_coupling_size_MHz": 5.9, "highest_NQR_line_MHz": 1.68}, "O5": {"Vzz_1e21_V_per_m2": 9.09, "asymmetry": 0.15, "isotope": "17O", "quadrupole_coupling_size_MHz": 5.63, "highest_NQR_line_MHz": 1.68}, "O6": {"Vzz_1e21_V_per_m2": 8.3, "asymmetry": 0.66, "isotope": "17O", "quadrupole_coupling_size_MHz": 5.14, "highest_NQR_line_MHz": 1.44}, "O7": {"Vzz_1e21_V_per_m2": 8.69, "asymmetry": 0.68, "isotope": "17O", "quadrupole_coupling_size_MHz": 5.38, "highest_NQR_line_MHz": 1.5}}}, "ground_state": {"method": "r²SCAN+U", "program": "dft", "energy_above_hull_meV_per_atom": 30, "magnetic_order": "antiferromagnetic"}, "notes_on_the_results": {"notes": ["By Löwdin's projections, Mn's d orbitals hold 5.19 electrons, and dxy + dx²−y² − (dxz + dyz)/2 − dz² is +0.05, with z along the axis of Vzz. These counts move charge from anions to cations, so they compare only between sites with like neighbours, and to about 0.03 electron. A positive imbalance makes Vzz more positive, but uneven p orbitals, which aren't counted, often outweigh it.", "Where the asymmetry is near 1, Vzz's sign and axis say little.", "The remaining notes are on the crystal's structure and ground state.", "The crystal lies 30 meV per atom above another structure of this formula, one from the Materials Project in space group P2_1/c."]}, "run_times": {"this_property": ["r²SCAN+U single point with electric field gradients (44 atoms, 90 k-points, spin-polarised): 67 s on 16 vCPUs (AMD EPYC).", "r²SCAN+U single point (44 atoms, 90 k-points, spin-polarised): 83 s on 16 vCPUs (AMD EPYC).", "Together these used 40 vCPU-minutes."]}}